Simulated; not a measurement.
{"formula": "Y3Ni4Zn2", "space_group": "C2/m", "property": "electric field gradients and quadrupole couplings", "method": {"name": "r²SCAN", "program": "our DFT code", "known_error": "In our tests on 74 crystals, 83 quadrupole couplings of various elements lay typically 10% from the measured ones, and within 25% four times in five, though small ones can be far off."}, "notes": ["The gradients are for atoms at rest. Vzz is the tensor's principal value of largest size. A coupling is the size of eQVzz/h, for the isotope's tabulated quadrupole moment Q (Stone, IAEA, INDC(NDS)-0833, 2021). A site's number counts its element's sites in the structure's order."], "caution": "Some of these results are doubtful; see the notes after them.", "structure": {"cell": {"a": 9.569, "b": 4.089, "c": 8.128, "beta": 98.43}, "sites": [["Y", "2a", 0, 0, 0], ["Y", "4i", 0.3757, 0, 0.6232], ["Ni", "4i", 0.0839, 0, 0.6332], ["Ni", "4i", 0.2672, 0, 0.9169], ["Zn", "4i", 0.3179, 0, 0.2218]], "relaxed_in": "r²SCAN", "starting_structure": "a calculated one from the Alexandria database"}, "values": {"sites": {"Y1": {"Vzz_1e21_V_per_m2": -6.25, "asymmetry": 0.19}, "Y2": {"Vzz_1e21_V_per_m2": 4.29, "asymmetry": 0.84}, "Ni1": {"Vzz_1e21_V_per_m2": 5.55, "asymmetry": 0.61, "isotope": "61Ni", "quadrupole_coupling_size_MHz": 21.7, "highest_NQR_line_MHz": 11.5}, "Ni2": {"Vzz_1e21_V_per_m2": 4.9, "asymmetry": 0.05, "isotope": "61Ni", "quadrupole_coupling_size_MHz": 19.2, "highest_NQR_line_MHz": 9.6}, "Zn": {"Vzz_1e21_V_per_m2": 7.96, "asymmetry": 0.23, "Vzz_axis": "at 84° to its shortest bond (to Ni)", "isotope": "67Zn", "quadrupole_coupling_size_MHz": 23.5, "highest_NQR_line_MHz": 6.97}}}, "ground_state": {"method": "r²SCAN", "program": "our DFT code", "energy_above_hull_meV_per_atom": 15, "magnetic_order": "none"}, "notes_on_the_results": {"notes": ["The gradient at Ni1 and Ni2 is less sure than the known error says. In our repeats of gradients over 0.3 × 10²¹ V/m² that passed our other checks, our DFT code's and VASP's sizes differed by over a quarter at 17 of 48 sites of Ni and 12 of 44 of Ir, against 4% of all others.", "At Y1, Y2, Ni1 and Ni2, a coarser mesh of k-points may change the gradient by up to a quarter, or by 0.04 × 10²¹ V/m² where it is small.", "Where the asymmetry is near 1, Vzz's sign and axis say little."]}, "run_times": {"this_property": ["Our DFT code, r²SCAN single point with electric field gradients, 2 runs (9 atoms): 26 s (1,280 k-points) and 40 s (2,400 k-points) on 16 vCPUs (AMD EPYC)."]}}